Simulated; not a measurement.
{"material": "Pt₂Si on InAs(001)", "family": "semiconductors under one contact", "design": {"semiconductor": "InAs", "face": "(001)", "contact": "Pt2Si"}, "name": "Pt₂Si on InAs(001)", "semiconductor": "InAs", "semiconductor_face": "(001)", "contact": "Pt2Si", "contact_structure": "ThH₂ type", "contact_space_group": "I4/mmm", "spin": "none, so any magnetic order is left out", "terminating_element": null, "segregated_element": null, "method": "Periodic cells of alternating semiconductor and contact, each with two interfaces and its own orientation of the contact, which takes the strain. The learned potential PET-MAD chose each cell's endings and arrangement. Our DFT code then relaxed all but the semiconductor's middle in r²SCAN (PAW, 480 eV). A barrier joins r²SCAN's Fermi level to the bulk's HSE06 band edges through the electrostatic potential in that middle, with spin–orbit coupling in the valence edge. It and the interface energy are means of the cell's two interfaces. The interface energy is against the bulk semiconductor and the strained contact, whose strain energy is the learned potential's, at the chemical potentials given, which are in the middle of any range that is left free, and against the pure element for any added atoms. That with no reservoir has each cell at the potentials that favour it least, of those that the two crystals allow. A relaxation has settled once its forces are under 0.12 eV/Å and the next step promises under 0.03 eV, or once they are under 0.35 eV/Å and two steps have gained under 0.03 eV.", "check_against_measurements": {"summary": "The calculated electron barriers were compared with 84 published values, for cleanly laid metals and a few silicides on 16 semiconductors, and their difference between two semiconductors under one contact was 0.42 eV off (root mean square), or 0.38 eV without two partly finished cases. Diamond, SiC, GaN and ZnO were then set aside, as their barriers had been 0.6 to 1.2 eV off in separate checks of changing the contact, and on the other eleven it was 0.30 eV off, against 0.58 eV for predicting none, with barriers that were 0.16 eV too low on average, and nearly 0.4 eV on ZnS, ZnTe and CdTe. The difference between two contacts on one III–V crystal was worse than predicting none, and so was that between two nitrides or other such compounds on Si or Ge. On Ge, counting a later comparison, six of the seven contacts that were calculated under 0.35 eV measure 0.49 to 0.60. The ordered alloys, InAs, GaSb, AlSb, AlP, BP, BAs, BeTe, CdSe, the polar faces of CdS, compound contacts on any of these but Si and Ge, hole barriers, interface energies and the effect of changing the face are unchecked.", "properties": {"electron barrier": {"bar": "missed, with an error in a change of 0.42 eV, against a bar of 0.40 and 1.50 for predicting no change, once two partly finished cases are counted", "least_change_taken_as_resolved": "0.45 eV"}}, "failed": {"a barrier's change between two contacts on one III–V crystal": "an error in a change of 0.22 eV, against a bar of 0.40 and 0.17 for predicting no change", "a barrier's change between two nitrides or other such compounds on Si or Ge": "an error in a change of 0.36 eV, against a bar of 0.40 and 0.26 for predicting no change"}}, "notes": ["arsenic's chemical potential is against its layers as r²SCAN relaxed them, which lie much further apart than in grey arsenic", "every interface is clean and at 0 K; the search lets the outer 3 to 4 Å of each crystal mix, which for a reactive metal can take up most or all of the contact, as that may be only 11 Å thick", "the search is short and can miss the lowest arrangement, and the barriers have no image lowering or band bending", "the k-mesh is shifted to leave out the zone's centre, so states at a band's very edge aren't sampled; a negative barrier means that the Fermi level lies in the band, and its size is rough", "VASP supplied the band edges' small steps from the k-mesh to the true extrema, and the spin–orbit shift"], "caution": "Some of these results are doubtful; see the notes after them.", "electron_barrier_eV": -0.2, "hole_barrier_eV": 0.45, "hse06_band_gap_eV": 0.25, "interface_energy_J_per_m2": 0.92, "interface_energy_with_no_reservoir_J_per_m2": 1.46, "values_are": "means over the cells", "cells_without_a_result": 0, "barrier_standard_error_eV": 0.1, "barrier_standard_error_is": "from the 0.14 eV by which such a contact's cells usually scatter", "chemical_potentials_against_the_elements_eV": {"In": -0.39, "As": -0.39, "Pt": -0.58, "Si": -1.16}, "cells": [{"contact_face": "(001)", "contact_strains_percent": [-2.0, -2.0], "area_angstrom2": 74.6, "formula": "As28In34Pt50Si20", "electron_barrier_eV": -0.27, "hole_barrier_eV": 0.52, "interface_energy_J_per_m2": 0.79, "rough_electron_barriers_at_the_semiconductors_upper_and_lower_faces_from_the_field_in_its_middle_eV": [-0.17, -0.37], "k_mesh": [4, 4, 1], "largest_force_eV_per_angstrom": 0.04, "relaxation_settled": true, "thickest_mixed_layer_angstrom": 0.0, "contact_atoms": 70, "contact_atoms_over_3.6_angstrom_from_the_semiconductors": 50, "structure_from_the_learned_potential": {"lattice_angstrom": [[8.638, 0.0, 0.0], [0.0, 8.638, 0.0], [-2.262, -0.804, 38.121]], "species": ["Pt", "Pt", "Pt", "Pt", "Pt", "Pt", "Pt", "Pt", "Pt", "Pt", "Si", "Si", "Si", "Si", "Si", "Pt", "Pt", "Pt", "Pt", "Pt", "Pt", "Pt", "Pt", "Pt", "Pt", "As", "In", "In", "In", "In", "As", "As", "In", "As", "In", "In", "In", "In", "As", "As", "As", "As", "In", "In", "In", "In", "As", "As", "As", "As", "In", "In", "In", "In", "As", "As", "As", "As", "In", "In", "In", "In", "As", "As", "As", "As", "In", "In", "In", "In", "As", "As", "As", "As", "In", "In", "In", "In", "As", "As", "As", "As", "In", "In", "In", "In", "In", "Pt", "Pt", "Pt", "Pt", "Pt", "Pt", "Pt", "Pt", "Pt", "Pt", "Si", "Si", "Si", "Si", "Si", "Pt", "Pt", "Pt", "Pt", "Pt", "Pt", "Pt", "Pt", "Pt", "Pt", "Si", "Si", "Si", "Si", "Si", "Pt", "Pt", "Pt", "Pt", "Pt", "Pt", "Pt", "Pt", "Pt", "Pt", "Si", "Si", "Si", "Si", "Si"], "cartesian_positions_angstrom": [[5.981, 8.183, -16.895], [7.702, 4.733, -16.882], [6.842, 2.136, -16.88], [0.799, 1.275, -16.874], [3.388, 0.412, -16.874], [5.112, 5.596, -16.868], [-0.067, 7.317, -16.867], [1.652, 3.868, -16.849], [4.247, 3.001, -16.845], [2.521, 6.458, -16.846], [4.253, 7.322, -15.332], [7.73, 0.38, -15.334], [5.967, 3.883, -15.328], [2.529, 2.144, -15.31], [0.792, 5.611, -15.308], [6.843, 2.134, -13.945], [6.0, 8.136, -13.909], [0.785, 1.313, -13.883], [7.693, 4.755, -13.883], [3.431, 0.424, -13.876], [2.529, 6.467, -13.827], [5.116, 5.592, -13.824], [1.645, 3.879, -13.826], [-0.075, 7.314, -13.794], [4.252, 2.997, -13.783], [3.382, 4.742, -12.273], [1.667, 8.237, -11.982], [5.254, 1.27, -11.935], [8.417, 3.002, -11.891], [6.802, 6.449, -11.779], [6.533, 4.258, -10.174], [6.411, 8.51, -10.002], [2.05, 3.269, -10.001], [2.208, 0.546, -9.673], [4.388, 4.193, -8.54], [8.551, 0.151, -8.406], [8.446, 4.443, -8.396], [4.387, 8.504, -8.301], [4.314, 6.307, -6.901], [4.352, 2.097, -6.873], [-0.002, 6.592, -6.91], [-0.02, 2.276, -6.862], [6.478, 2.16, -5.344], [6.478, 6.478, -5.344], [2.16, 2.16, -5.344], [2.16, 6.478, -5.344], [6.478, 4.319, -3.818], [6.478, 0.0, -3.818], [2.16, 4.319, -3.818], [2.16, 0.0, -3.818], [0.0, 0.0, -2.29], [0.0, 4.319, -2.29], [4.319, 0.0, -2.29], [4.319, 4.319, -2.29], [0.0, 2.16, -0.764], [0.0, 6.478, -0.764], [4.319, 2.16, -0.764], [4.319, 6.478, -0.764], [2.16, 6.478, 0.764], [2.16, 2.16, 0.764], [6.478, 6.478, 0.764], [6.478, 2.16, 0.764], [2.16, 0.0, 2.29], [2.16, 4.319, 2.29], [6.478, 0.0, 2.29], [6.478, 4.319, 2.29], [4.319, 4.319, 3.818], [4.319, 0.0, 3.818], [0.0, 4.319, 3.818], [0.0, 0.0, 3.818], [4.319, 6.478, 5.344], [4.319, 2.16, 5.344], [0.0, 6.478, 5.344], [0.0, 2.16, 5.344], [6.48, 2.18, 6.866], [6.482, 6.501, 6.851], [2.159, 2.161, 6.86], [2.168, 6.444, 6.891], [5.85, 4.317, 8.282], [6.932, 0.053, 8.372], [1.722, 4.281, 8.52], [2.472, 8.627, 8.542], [5.05, 8.388, 10.118], [3.773, 3.397, 10.123], [0.306, 1.024, 10.121], [7.46, 4.697, 10.214], [1.976, 6.502, 10.334], [6.293, 6.532, 12.05], [1.995, 2.205, 12.049], [4.554, 1.436, 12.118], [8.067, 2.957, 12.125], [7.114, 0.445, 12.144], [5.494, 3.953, 12.188], [3.736, 7.418, 12.231], [0.242, 5.63, 12.239], [1.091, 8.237, 12.289], [2.884, 4.808, 12.289], [6.316, 2.188, 13.607], [2.852, 0.543, 13.61], [1.127, 3.86, 13.613], [7.94, 7.375, 13.629], [4.663, 5.682, 13.641], [4.577, 1.351, 15.159], [0.258, 5.646, 15.157], [8.038, 3.048, 15.162], [3.712, 7.394, 15.167], [5.458, 3.928, 15.187], [1.988, 2.198, 15.201], [7.157, 0.471, 15.194], [1.112, 8.248, 15.191], [2.86, 4.79, 15.194], [6.306, 6.522, 15.231], [0.254, 1.336, 16.698], [5.431, 8.267, 16.698], [1.984, 6.518, 16.677], [7.189, 4.778, 16.694], [3.722, 3.064, 16.695], [1.122, 8.244, 18.208], [6.309, 6.52, 18.223], [2.85, 4.79, 18.212], [8.037, 3.061, 18.224], [4.576, 1.34, 18.226], [7.167, 0.474, 18.23], [3.712, 7.383, 18.201], [0.262, 5.653, 18.214], [5.447, 3.928, 18.214], [1.986, 2.201, 18.232], [1.12, 3.928, 19.751], [6.31, 2.206, 19.745], [2.847, 0.472, 19.737], [8.042, 7.379, 19.741], [4.579, 5.654, 19.729]]}, "structure_relaxed_in_r2scan": {"lattice_angstrom": [[8.638, 0.0, 0.0], [0.0, 8.638, 0.0], [-2.273, -0.792, 38.136]], "species": ["Pt", "Pt", "Pt", "Pt", "Pt", "Pt", "Pt", "Pt", "Pt", "Pt", "Si", "Si", "Si", "Si", "Si", "Pt", "Pt", "Pt", "Pt", "Pt", "Pt", "Pt", "Pt", "Pt", "Pt", "As", "In", "In", "In", "In", "As", "As", "In", "As", "In", "In", "In", "In", "As", "As", "As", "As", "In", "In", "In", "In", "As", "As", "As", "As", "In", "In", "In", "In", "As", "As", "As", "As", "In", "In", "In", "In", "As", "As", "As", "As", "In", "In", "In", "In", "As", "As", "As", "As", "In", "In", "In", "In", "As", "As", "As", "As", "In", "In", "In", "In", "In", "Pt", "Pt", "Pt", "Pt", "Pt", "Pt", "Pt", "Pt", "Pt", "Pt", "Si", "Si", "Si", "Si", "Si", "Pt", "Pt", "Pt", "Pt", "Pt", "Pt", "Pt", "Pt", "Pt", "Pt", "Si", "Si", "Si", "Si", "Si", "Pt", "Pt", "Pt", "Pt", "Pt", "Pt", "Pt", "Pt", "Pt", "Pt", "Si", "Si", "Si", "Si", "Si"], "cartesian_positions_angstrom": [[5.995, 8.179, -16.91], [7.72, 4.729, -16.888], [6.854, 2.134, -16.899], [0.809, 1.276, -16.863], [3.399, 0.412, -16.874], [5.125, 5.589, -16.877], [-0.049, 7.313, -16.846], [1.668, 3.864, -16.856], [4.255, 2.996, -16.841], [2.536, 6.451, -16.861], [4.272, 7.327, -15.35], [7.726, 0.377, -15.344], [5.988, 3.873, -15.348], [2.525, 2.152, -15.305], [0.812, 5.588, -15.309], [6.86, 2.134, -13.962], [6.007, 8.149, -13.907], [0.791, 1.3, -13.886], [7.71, 4.749, -13.897], [3.444, 0.428, -13.892], [2.545, 6.467, -13.843], [5.132, 5.598, -13.866], [1.652, 3.873, -13.794], [-0.062, 7.313, -13.81], [4.268, 3.006, -13.817], [3.417, 4.744, -12.285], [1.699, 8.241, -11.995], [5.277, 1.289, -11.946], [8.403, 3.008, -11.886], [6.796, 6.448, -11.806], [6.499, 4.257, -10.186], [6.389, 8.497, -10.001], [2.03, 3.307, -9.988], [2.181, 0.561, -9.674], [4.344, 4.187, -8.554], [8.534, 0.154, -8.406], [8.407, 4.423, -8.41], [4.367, 8.509, -8.295], [4.305, 6.306, -6.889], [4.352, 2.104, -6.851], [0.0, 6.579, -6.912], [-0.026, 2.274, -6.846], [6.478, 2.16, -5.344], [6.478, 6.478, -5.344], [2.16, 2.16, -5.344], [2.16, 6.478, -5.344], [6.478, 4.319, -3.818], [6.478, 0.0, -3.818], [2.16, 4.319, -3.818], [2.16, 0.0, -3.818], [0.0, 0.0, -2.29], [0.0, 4.319, -2.29], [4.319, 0.0, -2.29], [4.319, 4.319, -2.29], [0.0, 2.16, -0.764], [0.0, 6.478, -0.764], [4.319, 2.16, -0.764], [4.319, 6.478, -0.764], [2.16, 6.478, 0.764], [2.16, 2.16, 0.764], [6.478, 6.478, 0.764], [6.478, 2.16, 0.764], [2.16, 0.0, 2.29], [2.16, 4.319, 2.29], [6.478, 0.0, 2.29], [6.478, 4.319, 2.29], [4.319, 4.319, 3.818], [4.319, 0.0, 3.818], [0.0, 4.319, 3.818], [0.0, 0.0, 3.818], [4.319, 6.478, 5.344], [4.319, 2.16, 5.344], [0.0, 6.478, 5.344], [0.0, 2.16, 5.344], [6.479, 2.173, 6.891], [6.482, 6.488, 6.873], [2.159, 2.156, 6.869], [2.169, 6.44, 6.902], [5.829, 4.317, 8.301], [6.961, 0.031, 8.374], [1.698, 4.273, 8.516], [2.494, 8.636, 8.535], [5.072, 8.389, 10.133], [3.744, 3.369, 10.161], [0.314, 1.044, 10.15], [7.452, 4.697, 10.235], [1.968, 6.503, 10.364], [6.3, 6.534, 12.098], [1.992, 2.205, 12.121], [4.561, 1.425, 12.146], [8.067, 2.978, 12.171], [7.128, 0.461, 12.15], [5.488, 3.95, 12.193], [3.733, 7.408, 12.246], [0.241, 5.64, 12.27], [1.1, 8.246, 12.297], [2.881, 4.806, 12.305], [6.314, 2.188, 13.62], [2.864, 0.525, 13.632], [1.128, 3.885, 13.643], [7.953, 7.4, 13.638], [4.653, 5.667, 13.647], [4.584, 1.356, 15.178], [0.258, 5.654, 15.192], [8.036, 3.054, 15.18], [3.715, 7.397, 15.186], [5.455, 3.933, 15.202], [1.991, 2.203, 15.198], [7.165, 0.474, 15.204], [1.119, 8.251, 15.209], [2.86, 4.798, 15.223], [6.307, 6.524, 15.219], [0.259, 1.328, 16.696], [5.441, 8.262, 16.692], [1.984, 6.529, 16.69], [7.172, 4.786, 16.691], [3.716, 3.07, 16.696], [1.123, 8.249, 18.24], [6.31, 6.524, 18.236], [2.85, 4.795, 18.238], [8.036, 3.065, 18.207], [4.58, 1.343, 18.216], [7.17, 0.476, 18.24], [3.715, 7.386, 18.201], [0.259, 5.658, 18.221], [5.446, 3.933, 18.23], [1.986, 2.204, 18.237], [1.114, 3.922, 19.766], [6.318, 2.206, 19.751], [2.852, 0.481, 19.746], [8.029, 7.391, 19.764], [4.588, 5.664, 19.748]]}}, {"contact_face": "(100)", "contact_strains_percent": [3.3, 2.5], "area_angstrom2": 74.6, "formula": "As28In33Pt42Si21", "electron_barrier_eV": -0.13, "hole_barrier_eV": 0.38, "interface_energy_J_per_m2": 1.06, "k_mesh": [4, 2, 1], "largest_force_eV_per_angstrom": 0.063, "relaxation_settled": true, "thickest_mixed_layer_angstrom": 0.0, "contact_atoms": 63, "contact_atoms_over_3.6_angstrom_from_the_semiconductors": 41, "structure_from_the_learned_potential": {"lattice_angstrom": [[4.319, 4.319, 0.0], [-8.638, 8.638, 0.0], [0.709, -0.712, 37.125]], "species": ["Pt", "Pt", "Pt", "Pt", "Pt", "Pt", "Si", "Si", "Si", "Si", "Si", "Si", "Pt", "Pt", "Pt", "Pt", "Pt", "Pt", "In", "In", "In", "In", "As", "As", "As", "As", "In", "In", "In", "In", "As", "As", "As", "As", "In", "In", "In", "In", "As", "As", "As", "As", "In", "In", "In", "In", "As", "As", "As", "As", "In", "In", "In", "In", "As", "As", "As", "As", "In", "In", "In", "In", "As", "As", "As", "As", "In", "In", "In", "In", "As", "As", "As", "As", "In", "In", "In", "In", "In", "Pt", "Pt", "Pt", "Pt", "Pt", "Pt", "Si", "Si", "Si", "Si", "Si", "Si", "Pt", "Pt", "Pt", "Pt", "Pt", "Pt", "Si", "Si", "Si", "Pt", "Pt", "Pt", "Pt", "Pt", "Pt", "Si", "Si", "Si", "Pt", "Pt", "Pt", "Pt", "Pt", "Pt", "Si", "Si", "Si", "Pt", "Pt", "Pt", "Pt", "Pt", "Pt"], "cartesian_positions_angstrom": [[-7.5, 9.753, -15.573], [3.197, 3.19, -15.572], [-4.639, 6.903, -15.557], [0.324, 6.044, -15.552], [-1.712, 3.957, -15.493], [-2.6, 8.994, -15.499], [-2.157, 6.478, -15.429], [-5.04, 9.364, -15.41], [0.736, 3.588, -15.406], [-8.63, 8.632, -13.743], [-5.726, 5.741, -13.711], [1.409, 7.213, -13.709], [-3.336, 5.309, -13.657], [-0.985, 7.641, -13.655], [1.924, 4.783, -13.624], [-6.228, 8.168, -13.625], [-0.278, 2.362, -13.48], [-4.027, 10.583, -13.478], [-6.474, 10.789, -12.052], [-2.159, 6.473, -11.539], [-1.677, 2.096, -11.199], [-2.644, 10.844, -11.192], [-6.531, 8.807, -10.004], [2.213, 4.136, -10.005], [-2.116, 4.351, -9.892], [-2.202, 8.589, -9.889], [0.08, 4.32, -8.4], [-8.639, 8.633, -8.385], [-4.4, 8.625, -8.396], [-4.318, 4.314, -8.387], [-0.001, 2.16, -6.875], [0.014, 6.471, -6.88], [-4.331, 6.474, -6.878], [-4.316, 10.786, -6.876], [-6.478, 6.478, -5.344], [2.16, 2.16, -5.344], [-2.16, 2.16, -5.344], [-2.16, 6.478, -5.344], [-6.478, 8.638, -3.818], [2.16, 4.319, -3.818], [-2.16, 4.319, -3.818], [-2.16, 8.638, -3.818], [-4.319, 4.319, -2.29], [-4.319, 8.638, -2.29], [4.319, 4.319, -2.29], [0.0, 4.319, -2.29], [-4.319, 6.478, -0.764], [-4.319, 10.797, -0.764], [0.0, 2.16, -0.764], [0.0, 6.478, -0.764], [-2.16, 2.16, 0.764], [-2.16, 6.478, 0.764], [-6.478, 6.478, 0.764], [2.16, 2.16, 0.764], [-2.16, 4.319, 2.29], [-2.16, 8.638, 2.29], [-6.478, 8.638, 2.29], [2.16, 4.319, 2.29], [4.319, 4.319, 3.818], [0.0, 4.319, 3.818], [0.0, 8.638, 3.818], [-4.319, 8.638, 3.818], [0.0, 2.16, 5.344], [0.0, 6.478, 5.344], [-4.319, 6.478, 5.344], [-4.319, 10.797, 5.344], [-6.479, 6.483, 6.945], [2.14, 2.189, 6.857], [2.158, 6.485, 6.79], [-2.141, 6.459, 6.858], [1.867, 4.389, 8.349], [-1.868, 4.258, 8.352], [-6.504, 8.751, 8.494], [-2.144, 8.534, 8.498], [-0.24, 0.443, 9.601], [0.232, 8.205, 9.596], [0.004, 4.325, 10.446], [-5.684, 9.96, 10.829], [-2.952, 7.32, 10.833], [-0.255, 6.769, 11.849], [0.252, 1.886, 11.852], [2.623, 3.97, 12.006], [-2.627, 4.686, 12.002], [-3.192, 9.788, 12.14], [-5.455, 7.501, 12.145], [2.158, 6.484, 12.155], [-5.041, 5.078, 12.23], [-3.601, 12.215, 12.239], [-1.418, 5.754, 13.898], [1.408, 2.905, 13.9], [-4.32, 8.644, 13.983], [-1.068, 3.296, 13.974], [1.056, 5.361, 13.976], [-1.797, 8.201, 13.992], [-6.842, 9.091, 13.999], [-4.743, 11.129, 14.087], [-3.902, 6.157, 14.083], [2.15, 6.492, 15.898], [-0.707, 9.332, 15.914], [-3.612, 12.275, 15.907], [-0.338, 6.835, 15.893], [-3.192, 9.732, 15.9], [2.508, 4.004, 15.908], [0.319, 1.817, 15.886], [-2.516, 4.656, 15.912], [-5.442, 7.545, 15.905], [1.42, 2.898, 17.802], [-1.436, 5.758, 17.826], [-4.318, 8.641, 17.789], [-1.065, 3.261, 17.819], [-3.933, 6.135, 17.806], [-6.826, 9.047, 17.789], [-4.71, 11.135, 17.78], [1.047, 5.399, 17.823], [-1.818, 8.245, 17.808], [-3.606, 12.243, 19.674], [2.169, 6.478, 19.726], [-0.74, 9.372, 19.714], [2.534, 3.972, 19.692], [-0.358, 6.875, 19.74], [-3.238, 9.736, 19.692], [-5.422, 7.556, 19.681], [0.349, 1.791, 19.708], [-2.534, 4.652, 19.735]]}, "structure_relaxed_in_r2scan": {"lattice_angstrom": [[4.319, 4.319, 0.0], [-8.638, 8.638, 0.0], [0.711, -0.706, 37.185]], "species": ["Pt", "Pt", "Pt", "Pt", "Pt", "Pt", "Si", "Si", "Si", "Si", "Si", "Si", "Pt", "Pt", "Pt", "Pt", "Pt", "Pt", "In", "In", "In", "In", "As", "As", "As", "As", "In", "In", "In", "In", "As", "As", "As", "As", "In", "In", "In", "In", "As", "As", "As", "As", "In", "In", "In", "In", "As", "As", "As", "As", "In", "In", "In", "In", "As", "As", "As", "As", "In", "In", "In", "In", "As", "As", "As", "As", "In", "In", "In", "In", "As", "As", "As", "As", "In", "In", "In", "In", "In", "Pt", "Pt", "Pt", "Pt", "Pt", "Pt", "Si", "Si", "Si", "Si", "Si", "Si", "Pt", "Pt", "Pt", "Pt", "Pt", "Pt", "Si", "Si", "Si", "Pt", "Pt", "Pt", "Pt", "Pt", "Pt", "Si", "Si", "Si", "Pt", "Pt", "Pt", "Pt", "Pt", "Pt", "Si", "Si", "Si", "Pt", "Pt", "Pt", "Pt", "Pt", "Pt"], "cartesian_positions_angstrom": [[-7.521, 9.731, -15.614], [3.216, 3.201, -15.61], [-4.643, 6.897, -15.592], [0.323, 6.041, -15.589], [-1.721, 3.93, -15.528], [-2.6, 9.022, -15.547], [-2.165, 6.472, -15.433], [-5.056, 9.358, -15.403], [0.752, 3.581, -15.396], [-8.632, 8.629, -13.738], [-5.719, 5.742, -13.716], [1.386, 7.195, -13.708], [-3.337, 5.29, -13.669], [-0.99, 7.656, -13.68], [1.952, 4.796, -13.637], [-6.258, 8.144, -13.644], [-0.276, 2.378, -13.508], [-4.025, 10.561, -13.51], [-6.475, 10.795, -12.056], [-2.152, 6.477, -11.564], [-1.692, 2.059, -11.218], [-2.621, 10.888, -11.214], [-6.54, 8.827, -9.961], [2.228, 4.122, -9.959], [-2.104, 4.341, -9.916], [-2.216, 8.607, -9.911], [0.076, 4.322, -8.402], [-8.636, 8.636, -8.348], [-4.394, 8.63, -8.396], [-4.319, 4.316, -8.417], [-0.003, 2.172, -6.853], [0.011, 6.481, -6.878], [-4.329, 6.469, -6.876], [-4.315, 10.782, -6.851], [-6.478, 6.478, -5.344], [2.16, 2.16, -5.344], [-2.16, 2.16, -5.344], [-2.16, 6.478, -5.344], [-6.478, 8.638, -3.818], [2.16, 4.319, -3.818], [-2.16, 4.319, -3.818], [-2.16, 8.638, -3.818], [-4.319, 4.319, -2.29], [-4.319, 8.638, -2.29], [4.319, 4.319, -2.29], [0.0, 4.319, -2.29], [-4.319, 6.478, -0.764], [-4.319, 10.797, -0.764], [0.0, 2.16, -0.764], [0.0, 6.478, -0.764], [-2.16, 2.16, 0.764], [-2.16, 6.478, 0.764], [-6.478, 6.478, 0.764], [2.16, 2.16, 0.764], [-2.16, 4.319, 2.29], [-2.16, 8.638, 2.29], [-6.478, 8.638, 2.29], [2.16, 4.319, 2.29], [4.319, 4.319, 3.818], [0.0, 4.319, 3.818], [0.0, 8.638, 3.818], [-4.319, 8.638, 3.818], [0.0, 2.16, 5.344], [0.0, 6.478, 5.344], [-4.319, 6.478, 5.344], [-4.319, 10.797, 5.344], [-6.478, 6.481, 6.964], [2.141, 2.19, 6.869], [2.16, 6.481, 6.79], [-2.141, 6.452, 6.868], [1.865, 4.392, 8.348], [-1.866, 4.249, 8.349], [-6.504, 8.753, 8.501], [-2.137, 8.53, 8.495], [-0.241, 0.429, 9.621], [0.237, 8.213, 9.615], [0.0, 4.325, 10.467], [-5.69, 9.966, 10.875], [-2.954, 7.318, 10.868], [-0.292, 6.778, 11.903], [0.288, 1.872, 11.913], [2.643, 4.017, 12.026], [-2.643, 4.642, 12.018], [-3.176, 9.77, 12.155], [-5.472, 7.509, 12.154], [2.155, 6.486, 12.156], [-5.054, 5.103, 12.22], [-3.59, 12.179, 12.222], [-1.432, 5.743, 13.885], [1.422, 2.913, 13.881], [-4.32, 8.64, 13.952], [-1.068, 3.282, 13.991], [1.053, 5.378, 13.993], [-1.77, 8.196, 14.005], [-6.867, 9.088, 14.006], [-4.738, 11.138, 14.09], [-3.908, 6.146, 14.087], [2.151, 6.488, 15.931], [-0.711, 9.329, 15.931], [-3.611, 12.277, 15.921], [-0.346, 6.824, 15.911], [-3.209, 9.705, 15.897], [2.486, 3.993, 15.915], [0.331, 1.831, 15.9], [-2.499, 4.665, 15.921], [-5.425, 7.574, 15.901], [1.42, 2.901, 17.818], [-1.436, 5.755, 17.839], [-4.317, 8.638, 17.801], [-1.07, 3.258, 17.838], [-3.947, 6.124, 17.809], [-6.831, 9.044, 17.803], [-4.703, 11.145, 17.776], [1.056, 5.407, 17.846], [-1.812, 8.25, 17.823], [-3.608, 12.237, 19.676], [2.165, 6.482, 19.753], [-0.732, 9.371, 19.732], [2.52, 3.955, 19.709], [-0.382, 6.862, 19.766], [-3.247, 9.733, 19.696], [-5.405, 7.571, 19.694], [0.356, 1.798, 19.727], [-2.513, 4.672, 19.757]]}}], "notes_on_the_results": {"notes": ["at electron barriers under 0.11 eV the Fermi level is inside r²SCAN's own conduction band, whose electrons may hold the barrier up", "the search could add or remove atoms at the chemical potentials given, as if from a reservoir, and the interface energy includes what that gained; had the two crystals been their only source, with pure elements left over, the same cells would give 1.46 J/m², or less if those elements reacted in turn", "the learned potential has this contact's own cell up to 4% from r²SCAN's, so its choice of cells, and the strain energy that the interface energy rests on, are less sure"]}, "run_times": ["structure search with the learned potential PET-MAD, 2 runs (124 to 132 atoms): 776 to 779 s each on 16 vCPUs (AMD EPYC).", "r²SCAN relaxation in our DFT code, 2 runs (124 to 132 atoms): 145 to 158 s each on 16 vCPUs (AMD EPYC).", "r²SCAN single point in our DFT code (132 atoms): 963 s on 16 vCPUs (AMD EPYC).", "r²SCAN single point in our DFT code (124 atoms): 185 s on 16 vCPUs (Intel Xeon)."]}